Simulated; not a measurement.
{"formula": "Pt4BiP", "space_group": "C2/m", "property": "relaxed structure and formation energy", "method": {"name": "r²SCAN", "program": "dft", "known_error": "On compounds other than oxides and halides in our tests, it missed measured formation enthalpies by 0.06 eV per atom and volumes by 1.6% on average. Its competing phases and elements may have used any of our builds. Put on one zero, their energies agreed within 0.13 meV per atom in nine of ten, but about one magnetic run in fifty ended in another state."}, "notes": ["A learned potential took the relaxation's first steps, and DFT finished it. No distortion of lower symmetry was looked for, except any that an order of spins or orbitals brings, so the crystal may be unstable against one.", "The values with spin–orbit coupling rest on a further run, with no atom moved. All the others leave it out. In our tests on four compounds of Pb, formation energies lay 0.12 eV per atom below measured enthalpies on average without the coupling, and 0.03 below with it.", "The hull is built from a list of measured and predicted phases of these elements, in the same method. Most of those were relaxed by a learned potential and then loosely by DFT, which in a few left the potential's cell as it was.", "In our tests the cohesive energies of 22 transition metals missed by 0.4 eV per atom on average, and a compound carries its elements' errors in proportion.", "Without spin–orbit coupling, which lowers free atoms of Tl, Pb, Bi and Po, the cohesive energy is too high.", "The states at the Fermi level are averaged over about 0.1 eV.", "A label such as Pt1 counts that element's sites, in the structure's order.", "The formation energy is relative to fcc Pt, rhombohedral Bi and black P (measured enthalpies usually start from red P or else from white P, which lies higher).", "Our list of phases has no other structure of this formula, so none was compared."], "structure": {"cell": {"a": 10.467, "b": 5.771, "c": 7.654, "beta": 113.67}, "sites": [["Pt", "4g", 0, 0.2434, 0], ["Pt", "4i", 0.2536, 0, 0.247], ["Pt", "8j", 0.1024, 0.2408, 0.4148], ["Bi", "4i", 0.1802, 0, 0.7828], ["P", "4i", 0.4541, 0, 0.2058]], "relaxed_in": "r²SCAN", "before_relaxation": {"source": "a calculated one from the Alexandria database", "space_group": "C2/m", "cell": {"a": 10.513, "b": 5.804, "c": 7.698, "beta": 113.68}, "sites": [["Pt", "4g", 0, 0.2446, 0], ["Pt", "4i", 0.2506, 0, 0.2437], ["Pt", "8j", 0.1032, 0.2412, 0.4189], ["Bi", "4i", 0.1844, 0, 0.7927], ["P", "4i", 0.4545, 0, 0.2087]]}}, "values": {"formation_energy_eV_per_atom": -0.277, "energy_above_hull_meV_per_atom": 75, "cohesive_energy_eV_per_atom": 5.01, "band_gap_eV": 0.0, "states_at_fermi_level_per_eV_per_atom": 0.36, "unenhanced_sommerfeld_coefficient_mJ_per_K2_per_mol_of_atoms": 0.85, "density_g_per_cm3": 16.0, "volume_Å3_per_atom": 17.64, "magnetic_order": "none", "formation_energy_with_spin_orbit_eV_per_atom": -0.197, "band_gap_with_spin_orbit_eV": 0.0, "states_at_fermi_level_with_spin_orbit_per_eV_per_atom": 0.39, "dimensions_of_bonding": 3, "is_polar": false, "nearest_neighbours_Å": {"Pt–P": 2.24, "Pt–Bi": 2.95}, "neighbours": {"Pt1": "2 P at 2.35 Å (102° apart), 6 Pt at 2.81 to 2.96 Å and 4 Bi (2 at 3.29 and 2 at 3.42 Å)", "Pt2": "1 P at 2.24 Å, 6 Pt (2 at 2.78, 2 at 2.84 and 2 at 2.93 Å) and 3 Bi (2 at 3.00 and 1 at 3.32 Å)", "Pt3": "1 P at 2.28 Å, 7 Pt at 2.78 to 2.99 Å and 3 Bi (1 at 2.95, 1 at 3.06 and 1 at 3.53 Å)", "Bi": "13 Pt at 2.95 to 3.53 Å and 3 P (2 at 3.23 and 1 at 3.35 Å) [1 more P at 3.79 Å]", "P": "5 Pt (1 at 2.24, 2 at 2.28 and 2 at 2.35 Å) and 3 Bi (2 at 3.23 and 1 at 3.35 Å)"}, "lowest_mixture_of_other_formulas": [{"formula": "Pt5P2", "space_group": "C2/c", "share_of_atoms": 0.583, "formation_energy_eV_per_atom": -0.445, "structure_is_from": "the Materials Project"}, {"formula": "PtBi", "space_group": "P6_3/mmc", "share_of_atoms": 0.333, "formation_energy_eV_per_atom": -0.277, "structure_is_from": "the Materials Project"}, {"formula": "Pt", "share_of_atoms": 0.083}], "energy_above_that_mixture_meV_per_atom": 75}, "notes_on_the_results": {"notes": ["Through its 3 P, Bi shares edges with 2 Bi, and corners with 2 Bi (Bi–P–Bi 127°). That count leaves out Pt.", "No lower state came from starting with parallel spins."]}, "run_times": {"relaxation_and_ground_state": ["The learned potential PET-MAD, first guess at the structure, which DFT may not use (12 atoms): 17 s on 4 vCPUs (AMD EPYC).", "r²SCAN single point, 2 runs (12 atoms): 23 s (144 k-points, light settings) and 29 s (48 k-points, spin-polarised) on 4 vCPUs (Intel Xeon).", "r²SCAN single point, 3 runs (12 atoms): from 9 s (144 k-points, spin-polarised, light settings) to 21 s (486 k-points) on 16 vCPUs, summing to 46 s.", "r²SCAN relaxation (12 atoms, 200 k-points, 7 steps): 12 s on 16 vCPUs (AMD EPYC).", "r²SCAN single point with band energies (12 atoms, 200 k-points, bands at 298 k-points): 31 s on 16 vCPUs (Intel Xeon).", "r²SCAN single point with density of states (12 atoms, 100 k-points, 800-point k-mesh for the density of states): 22 s on 16 vCPUs (Intel Xeon).", "r²SCAN+SOC single point with density of states (12 atoms, 100 k-points, 800-point k-mesh for the density of states): 46 s on 16 vCPUs (AMD EPYC).", "Together these used 46 vCPU-minutes."]}}